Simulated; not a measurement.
{"material": "amorphous Sn₇Te₆₂S₃₁", "family": "selector and phase-change alloys", "design": {"base": "Te", "second": "Sn", "second_percent": 7, "third": "S", "third_percent": 31, "fourth": null, "fourth_percent": 0}, "nominal_atomic_percent": {"S": 31.0, "Sn": 7.0, "Te": 62.0}, "method": "One cell of this glass, which learned potentials quenched from the melt and DFT then relaxed. One cell's values scatter about the glass's. The melts were cooled under a load, which was chosen to bring six trial glasses near their measured densities. So fast a quench leaves more disorder than a real glass has, and the composition may really crystallise or unmix. VASP then calculated the cells in r²SCAN+rVV10 at one k-point, without spin. A cell counts as relaxed if no force is over 0.15 eV/Å. A learned potential proposes how the ions follow a strain or a field, and directions in which it slides are pinned. That can leave one cell's modulus a fifth too high. The moduli are Voigt's averages, an upper bound. Neighbours are counted within 0.4 Å of the sum of their covalent radii but not across four-membered rings, and their means are over the atoms. The mean bond length averages each kind of bond's median. The formation energy is from the elements' crystals and molecules, whose runs had their own cutoff and k-meshes, with no correction. The electrons' responses are plain r²SCAN's. The spectrum is of independent electrons on a finer mesh, with the empty bands raised by HSE06's shift. Tauc's line is fitted where α is 100,000 to 400,000 per cm. The index is at 1550 nm, from that spectrum alone. The index leaves out the defects' absorption, below the Tauc gap or under 0.25 eV in r²SCAN. A nearly gapless cell's index can be a fifth from the others'.", "check_against_measurements": {"summary": "Against measurements on chalcogenide films and glasses, this method's mean error, and its root-mean-square error in a change, were: density 3% low and 4% (32 cases, and 1 with no value); Young's modulus 14% low and 20% (32 cases); index 7% high and 11% (18 cases); dielectric constant κ 4% high and 24% (8 cases, and 2 with no value); Tauc gap 22% low and 29% (27 cases). Over amorphous materials of all sorts, they were 1% high and 2% for 50 bond lengths, and 1% high and 13% for 53 coordination numbers. Between like materials the Tauc gap did no better than predicting no change. There were too few cases to judge dielectric constant κ. No formation energy or thermal conductivity was compared.", "properties": {"density": {"bar": "met", "least_change_taken_as_resolved": "10%"}, "Young's modulus": {"bar": "missed, with an error in a change of 20%, against a bar of 13% and 44% for predicting no change", "least_change_taken_as_resolved": "22%"}, "refractive index": {"bar": "missed, with an error in a change of 11%, against a bar of 3.5% and 22% for predicting no change", "least_change_taken_as_resolved": "13%"}, "mean bond length": {"bar": "missed, with an error in a change of 2.7% among films, against a bar of 2% and 22% for predicting no change", "least_change_taken_as_resolved": "4%"}, "mean coordination number": {"bar": "missed, with an error in a change of 13% (15% among films), against a bar of 10% and 69% for predicting no change", "least_change_taken_as_resolved": "17%"}}, "failed": {"Tauc gap, between like materials": "an error in a change of 29%, against a bar of 9% and 24% for predicting no change"}}, "atoms_in_the_cell": {"S": 31, "Sn": 7, "Te": 62}, "density_g_per_cm3": 5.021, "youngs_modulus_gpa": 21.355, "mean_coordination": 2.46, "mean_bond_length_angstrom": 2.653, "formation_energy_ev_per_atom": 0.04, "refractive_index": 4.493, "bulk_modulus_gpa": 16.507, "shear_modulus_gpa": 8.313, "hse06_gap_between_levels_at_gamma_ev": 0.421, "failures": ["It gave no response to a field. Its gap in r²SCAN is under 0.25 eV, which is too narrow for a finite field."], "structure_from_the_learned_potential": {"cubic_cell_side_angstrom": 14.568, "positions_angstrom": {"S": [[3.709, 12.999, 8.087], [4.473, 7.545, 10.605], [4.042, 9.811, 6.101], [10.0, 6.023, 10.253], [4.277, 12.913, 0.932], [9.944, 10.084, 13.489], [8.726, 2.063, 1.662], [5.924, 13.594, 10.875], [5.895, 5.154, 13.797], [8.919, 6.857, 13.662], [3.665, 2.012, 0.6], [2.417, 10.013, 9.383], [9.27, 7.249, 5.031], [5.107, 12.734, 4.494], [11.254, 7.951, 1.144], [7.091, 4.774, 3.864], [6.025, 10.373, 9.029], [14.383, 13.066, 7.848], [2.33, 6.892, 7.783], [12.94, 8.197, 10.099], [6.094, 6.946, 7.247], [13.764, 8.837, 13.305], [4.601, 5.552, 10.275], [5.607, 2.543, 11.938], [2.535, 12.887, 11.697], [4.711, 10.341, 12.371], [5.947, 8.202, 3.278], [3.035, 9.446, 0.548], [7.673, 10.53, 5.847], [2.219, 5.211, 0.546], [14.426, 6.869, 10.35]], "Sn": [[3.788, 3.896, 13.6], [5.616, 11.654, 6.806], [4.319, 8.491, 8.234], [7.046, 8.233, 5.479], [4.22, 11.651, 10.247], [1.987, 11.319, 7.249], [3.092, 11.598, 13.807]], "Te": [[8.578, 4.184, 7.382], [0.359, 12.292, 14.462], [4.262, 0.39, 11.901], [1.846, 1.267, 7.579], [14.163, 3.7, 12.782], [8.506, 5.253, 2.013], [7.573, 10.576, 12.843], [6.857, 1.111, 2.856], [13.412, 7.128, 6.405], [9.312, 10.645, 2.881], [12.801, 3.149, 10.352], [13.544, 9.93, 6.884], [1.077, 1.301, 10.369], [13.494, 4.852, 2.287], [5.318, 3.604, 2.553], [0.334, 7.905, 2.546], [3.733, 6.3, 2.094], [11.019, 2.908, 7.335], [11.538, 0.687, 3.708], [14.268, 4.035, 5.715], [11.868, 13.396, 12.764], [13.914, 1.274, 6.41], [9.791, 0.673, 12.717], [4.987, 2.418, 8.853], [0.863, 7.271, 12.609], [11.912, 12.402, 3.686], [7.701, 7.918, 1.533], [11.144, 13.551, 6.851], [10.778, 10.192, 7.256], [0.024, 12.131, 4.607], [3.555, 3.844, 5.05], [1.487, 7.376, 5.496], [12.257, 8.221, 3.299], [6.886, 11.581, 1.883], [11.111, 7.602, 11.705], [5.68, 0.334, 0.082], [3.875, 0.185, 4.664], [8.145, 13.26, 14.498], [7.098, 14.07, 7.532], [10.247, 0.371, 9.076], [2.11, 10.137, 2.657], [14.539, 10.826, 12.088], [7.579, 2.478, 13.918], [0.352, 1.072, 13.311], [8.764, 13.893, 5.383], [12.685, 1.047, 1.171], [5.142, 7.39, 14.242], [12.04, 5.751, 0.176], [10.16, 7.452, 7.279], [11.413, 11.516, 10.693], [11.692, 3.94, 4.307], [10.894, 11.488, 0.62], [5.59, 2.068, 6.162], [10.327, 3.884, 11.385], [2.486, 4.622, 11.186], [1.444, 13.639, 2.645], [8.979, 12.499, 9.908], [7.652, 3.102, 9.73], [2.178, 4.159, 7.599], [0.479, 1.67, 2.428], [13.884, 13.651, 10.099], [7.307, 7.765, 12.153]]}}, "structure_relaxed_by_dft": {"cubic_cell_side_angstrom": 14.766, "positions_angstrom": {"S": [[3.743, 13.149, 8.267], [4.776, 7.68, 10.866], [4.067, 9.936, 6.364], [9.958, 5.879, 10.594], [4.133, 13.388, 0.964], [10.131, 10.075, 13.742], [8.902, 1.999, 1.748], [5.918, 13.85, 11.045], [6.018, 5.248, 14.04], [9.039, 6.918, 14.089], [3.735, 2.199, 0.59], [2.597, 10.108, 9.665], [9.43, 7.469, 5.216], [4.978, 12.717, 4.658], [11.565, 8.11, 1.38], [7.12, 4.852, 3.953], [6.158, 10.59, 9.204], [14.144, 13.212, 8.04], [2.78, 6.737, 8.075], [13.014, 8.119, 10.151], [6.294, 7.207, 7.395], [13.938, 8.811, 13.324], [4.91, 5.683, 10.552], [5.722, 2.619, 12.095], [2.575, 13.069, 11.904], [4.822, 10.59, 12.597], [6.009, 8.31, 3.421], [3.456, 9.758, 0.838], [7.718, 10.806, 5.855], [2.307, 5.438, 0.346], [14.635, 6.946, 10.276]], "Sn": [[3.913, 4.02, 13.698], [5.69, 11.843, 6.975], [4.459, 8.601, 8.487], [7.191, 8.467, 5.586], [4.344, 11.843, 10.445], [2.139, 11.335, 7.48], [3.209, 11.791, 14.092]], "Te": [[8.721, 4.155, 7.306], [0.41, 12.152, 14.716], [4.12, 0.398, 11.927], [0.778, 0.896, 7.199], [14.589, 3.696, 12.925], [8.52, 5.371, 2.094], [7.702, 10.588, 13.134], [6.985, 1.129, 2.767], [13.841, 7.456, 6.693], [9.472, 10.814, 2.926], [12.957, 3.346, 10.676], [13.805, 10.188, 7.409], [0.968, 1.203, 10.165], [13.85, 4.862, 1.994], [5.431, 3.672, 2.533], [0.591, 8.108, 2.725], [3.728, 6.377, 2.05], [11.367, 3.65, 7.599], [11.154, 14.623, 2.995], [14.496, 4.437, 5.456], [11.977, 13.587, 13.077], [13.066, 1.982, 5.689], [9.862, 0.657, 12.929], [4.963, 3.024, 8.543], [0.925, 7.391, 12.523], [12.171, 12.184, 4.0], [7.711, 8.017, 1.611], [11.449, 13.997, 6.903], [10.978, 10.291, 7.587], [0.112, 12.265, 4.931], [3.526, 3.552, 4.849], [1.749, 7.3, 5.97], [12.679, 8.19, 3.495], [7.274, 12.344, 2.279], [11.253, 7.526, 11.768], [5.595, 0.422, 0.025], [3.737, 14.744, 4.708], [8.078, 13.343, 14.551], [7.138, 14.293, 7.665], [10.649, 0.466, 9.296], [2.449, 10.287, 2.925], [14.696, 10.892, 12.281], [7.543, 2.511, 13.811], [0.681, 1.084, 13.156], [8.964, 14.735, 5.64], [13.004, 0.721, 1.112], [5.271, 7.485, 14.472], [12.149, 5.958, 0.214], [10.317, 7.644, 7.461], [11.492, 11.696, 10.99], [11.927, 4.339, 3.943], [10.922, 11.621, 0.563], [5.537, 1.823, 6.047], [10.475, 3.805, 11.83], [2.689, 4.738, 11.224], [1.439, 13.515, 2.753], [9.222, 12.934, 9.967], [7.575, 2.939, 9.512], [1.853, 3.491, 7.313], [0.426, 1.38, 2.651], [13.874, 13.828, 10.32], [7.509, 7.768, 12.46]]}}, "run_times": ["melt and quench on a learned NEP in LAMMPS, and an anneal on PET-MAD-S 1.6, 6 runs (100 atoms): 1,068 to 1,328 s each on 4 vCPUs (AMD EPYC).", "r²SCAN+rVV10 relaxation in VASP, 6 runs (100 atoms): 1,024 to 2,217 s each on 16 vCPUs (AMD EPYC, Intel Xeon).", "a step, with no result, 4 runs: 135 to 4,062 s each on 16 vCPUs (AMD EPYC, Intel Xeon).", "r²SCAN+rVV10 elastic constants in VASP, 6 runs (100 atoms): 1,662 to 2,381 s each on 16 vCPUs (AMD EPYC, Intel Xeon).", "HSE06 levels in VASP, 4 runs (100 atoms): 150 to 346 s each on 16 vCPUs (AMD EPYC).", "r²SCAN optical spectrum in VASP, 4 runs (100 atoms): 559 to 859 s each on 16 vCPUs (AMD EPYC, Intel Xeon)."]}